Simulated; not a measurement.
{"title": "Next cycle's ligand exchange, on β-Si₃N₄(0001) with 6.0 NH₂ and 6.0 NH per nm²: first TaCl₅ binds at N–H and loses Cl as HCl; then NH₃ replaces the grafted group's Cl with NH₂, releasing HCl (four times); and in this step TiCl₄ binds at the grafted group's N–H and loses Cl as HCl", "sort": "next cycle's ligand exchange", "process": "Steps of this sort occur in a precursor's half-cycle of atomic layer deposition. These molecules and this surface are one of many combinations that were calculated for comparison, and need not be a working process.", "equation": "Ta–N–H* + TiCl₄ → Ta–N–TiCl₃* + HCl", "notation": "A star marks what is bound to the surface. The atoms before a grafted atom count the surface's hydrogens that its ligands have taken, and it may be bonded to more.", "surface": "β-Si₃N₄(0001) with 6.0 NH₂ and 6.0 NH per nm², carrying the product of N–H* + TaCl₅ → N–TaCl₄* + HCl, and then of N–TaCl₄* + NH₃ → N–TaCl₃(NH₂)* + HCl, and then of N–TaCl₃(NH₂)* + NH₃ → N–TaCl₂(NH₂)₂* + HCl, and then of N–TaCl₂(NH₂)₂* + NH₃ → N–TaCl(NH₂)₃* + HCl, and then of N–TaCl(NH₂)₃* + NH₃ → N–Ta(NH₂)₄* + HCl. Its Ta atom is bonded to one NH of the face's own", "molecules": ["TaCl₅, tantalum pentachloride", "NH₃, ammonia", "TiCl₄, titanium tetrachloride", "HCl, hydrogen chloride"], "series": [{"series": "on β-Si₃N₄(0001) with 6.0 NH₂ and 6.0 NH per nm²: first TaCl₅ binds at N–H and loses Cl as HCl; then NH₃ replaces the grafted group's Cl with NH₂, releasing HCl (four times); and in this step TiL₄ binds at the grafted group's N–H and loses L as HL", "what_changes": "the ligand L", "here": "Cl"}, {"series": "on β-Si₃N₄(0001) with 6.0 NH₂ and 6.0 NH per nm², at a grafted M–NH₂: TiCl₄ binds at N–H and loses Cl as HCl", "what_changes": "the hydroxide or amide that is grafted beneath", "here": "Ta(NH₂)₄"}], "method": {"slab": "The slab was cut from the bulk crystal, with five atomic planes. Its lowest layers are held at the bulk's places, and their cut bonds are capped with H. Its top was annealed with the learned potential PET-MAD-S 1.6, and r²SCAN+rVV10 then chose among several forms. The cell has r²SCAN+rVV10's own lattice constants. The crystal's own narrow channels run straight through the slab, to its held back. For this record DFT relaxed all but the 60 held atoms of the slab's 171 (TaSi₄₅N₇₃H₅₂), in a periodic cell of 13.16 by 13.16 Å at 120° (1.50 nm²) that is 27.5 Å high. Any DFT that went into making the slab beforehand, as for its lattice constants, was done in our DFT code, another plane-wave PAW code.", "dft": "Plane-wave PAW DFT in VASP 6.6.1, with a cutoff of 500 eV, the Γ point alone, Gaussian smearing of 0.01 eV and a dipole correction. Each gas is one molecule in a box, at the same cutoff. The PAW datasets are VASP's Cl_h, H_GW, N_GW_new, Si, Ta_sv_GW and Ti_sv_GW, whose projectors are applied in real space on slabs. Structures were converged on r²SCAN+rVV10's own forces, to 0.03 eV/Å unless a doubt says otherwise, by our optimiser, in which a learned potential only chooses the next point. Each energy is then a single point from a fresh start, with its total moment held at a whole number. Where a closed shell on a slab had orbitals that polarise easily, or a narrow gap, a start with opposed moments was tried too, and a triplet if that won, if the gap was narrow or, in r²SCAN+rVV10, if one atom had filled and empty levels close together. A molecule with a small gap was tried at other total moments. Other methods began from r²SCAN+rVV10's moments, and on a slab kept an open shell's total. The lowest state is given, and that search can miss a lower one. The values in HSE06-D3(BJ), rev-vdW-DF2 and RPBE are such single points on r²SCAN+rVV10's structures, and not those methods' own minima or saddles. RPBE has no dispersion term, so can put a state that dispersion binds, as it does a large adsorbed molecule, far too high. Short launches in RPBE start each run, seed its spins, and print the charges of r²SCAN+rVV10's orbitals, which they then hold still. Their energies and forces, of which VASP can warn, aren't used.", "search": "Paths were searched with the potential PET-MAD (PET-MAD-S 1.6, learned from r²SCAN without spin), with D3(BJ) added. From 24 choices of reacting atoms it relaxed 288 poses with the bonds half made, tried to climb from 35 of them to saddles, and drove the bonds from 20 other starts, and found 20 paths, repeats included. The choices were of these sorts: at an NH₂ bonded to one Ta, with that group's own hydrogen; at an NH₂ bonded to one Ta, with the proton brought to an NH₂ bonded to one Ta; at an NH₂ bonded to one Ta, with the proton brought to an NH bonded to one Si and one Ta. A second learned potential made 180 further searches for saddles and relaxed 200 poses of the adsorbed gas. The path that is given began as the second potential's proposal. 7 of the lowest paths were then tried in DFT. The record gives one that runs downhill from the gas if there is one, and otherwise the lowest, preferring those without side reactions. Each saddle has a negative curvature in DFT, and was followed down on both sides. A lower path, or another reaction altogether, may exist. Any barrier between the gas and the path's start wasn't searched for in DFT.", "clusters": "A value “on a cluster” is the slab's in HSE06-D3(BJ), plus the named method's less HSE06-D3(BJ)'s on H10Cl4N5TaTi, which is cut from each structure around the reacting atoms, with H on its 1 cut bonds. A gas is its own cluster. Those runs are PySCF's, all-electron and scalar-relativistic (X2C), with density fitting and no counterpoise correction. The functionals are in x2c-TZVPPall with added diffuse functions, and the VV10 and rVV10 terms are evaluated on densities that were converged without them. Whatever the cluster leaves out, such as most of a molecule's binding by dispersion, stays the hybrid's. As a test of the cut, the change from r²SCAN+rVV10 to HSE06-D3(BJ) in the reaction energy differs by 0.11 eV between cluster and slab, or 22% of that value. In six other cases, ωB97M-V's values on a cluster lay a mean 0.07 eV (6%) from its values on the whole slab in our DFT code, mostly binding more, and 0.19 eV (25%) for one adsorption.", "zero_point_terms": "They are harmonic, from the vibrations of 12 atoms at and around the reacting bonds, with all the others held. Each is for r²SCAN+rVV10's own states, and needn't suit a method whose value is between others. DFT's are from central differences of 0.03 Å, which soften the turning of an X–H, so that a free H₂'s or HF's reads up to about 200i cm⁻¹. "}, "known_errors": ["This sort of step missed our check against measurements. Against 4 measured apparent activation energies, of silanes with silica's OH and of water with Al–CH₃, with zero-point terms added, r²SCAN+rVV10 was off by 0.27 eV on average (31% of their mean size), and too low in 2. On the same structures the error was 0.26 eV (30%) in HSE06-D3(BJ), 0.28 eV (33%) in rev-vdW-DF2, 0.48 eV (56%) in RPBE. Of 5 differences over 0.3 eV between those cases, r²SCAN+rVV10 had the right sign in 3, and was off by 0.45 eV (55%) on average. One reference was measured in supercritical CO₂, and one is our slope through two measured rates. No barrier of a metal precursor, or on a nitride, was checked. As a rough test of energies, one molecule's ligand exchanges in r²SCAN+rVV10 released this share of a whole cycle's measured heat, which includes the film's condensation: 72% for Al₂O₃. These checks, and any counts of repeated searches, are from calculations in our DFT code, another code. On our DFT code's structures for 81 cases, VASP's barriers and energies differed from that code's by a mean 0.016 eV in r²SCAN+rVV10 (1.4% of their mean size), by 0.009 eV or less in HSE06-D3(BJ) and RPBE (under 1%), and by 0.031 eV in rev-vdW-DF2 (3%). In the 38 quickest of 64 cases that were repeated whole, r²SCAN+rVV10's values differed by a median 0.013 eV (1%). But three of those searches ended with another path or site, and had values up to fourfold, or 1.5 eV, apart.", "In 97 random steps of this kind, searched with one potential, a second search with twice the tries found a path more than 0.1 eV lower, or one with no barrier, in 16, where barriers averaged 0.9 eV. Three slower ones hadn't ended, and neither search can find a mechanism that wasn't among its routes.", "In our DFT code, a finer k-mesh moved barriers and reaction energies by under 0.01 eV on average (under 1%), and by 0.17 eV at most.", "Energies are electronic ones, extrapolated to no smearing, with no zero-point, thermal or entropy terms and no spin–orbit coupling. They hold for this slab and coverage, and the slab's size wasn't varied for this case."], "doubts": ["Some of these results are doubtful; see the notes after them."], "reacting_bonds": {"site_and_mechanism": "at an NH₂ bonded to one Ta, with the proton brought to an NH₂ bonded to one Ta (as the search began, since a pair that it drew together doesn't meet on the path)", "bonds_to_form": ["Ti172–N163"], "bonds_to_break": ["N163–H165", "Ti172–Cl174"], "pairs_that_the_search_drew_together": ["H165–Cl174", "H165–N160"]}, "outcome": "One saddle was found on the path. The path's largest rise is from the path's start to the products apart.", "values": [{"quantity": "barrier, for a later part of the step", "definition": "The energy of the saddle less that of the path's start.", "eV": {"r²SCAN+rVV10": 1.3, "HSE06-D3(BJ)": 1.29, "rev-vdW-DF2": 1.2, "RPBE": 0.99, "ωB97M-V on a cluster": 1.49}, "agreement": "The slab's 3 methods with dispersion span 0.10 eV, or 8% of r²SCAN+rVV10's value.", "zero_point_term_to_add_eV": {"r²SCAN+rVV10": -0.2}}, {"quantity": "saddle's energy from the gas, for a later part of the step", "definition": "The energy of the saddle less that of the reactants apart. It's negative where the saddle lies below the gas's level.", "eV": {"r²SCAN+rVV10": -0.87, "HSE06-D3(BJ)": -1.01, "rev-vdW-DF2": -0.69, "RPBE": 0.41, "ωB97M-V on a cluster": -0.85}, "agreement": "The slab's 3 methods with dispersion agree on the sign, and span 0.32 eV, or 37% of r²SCAN+rVV10's value. RPBE, without dispersion, has the opposite sign to r²SCAN+rVV10.", "zero_point_term_to_add_eV": {"r²SCAN+rVV10": -0.1}}, {"quantity": "reverse barrier, for a part of the step", "definition": "The energy of the saddle less that of the path's end.", "eV": {"r²SCAN+rVV10": 0.02, "HSE06-D3(BJ)": 0.06, "rev-vdW-DF2": 0.03, "RPBE": 0.06, "ωB97M-V on a cluster": 0.14}, "agreement": "The slab's 3 methods with dispersion span 0.04 eV.", "zero_point_term_to_add_eV": {"r²SCAN+rVV10": -0.05}}, {"quantity": "largest rise", "definition": "Each method's own largest rise from one state to a later one, between the reactants and the products, among the states that it calculated. In r²SCAN+rVV10 it's from the path's start to the products apart.", "eV": {"r²SCAN+rVV10": 1.68, "HSE06-D3(BJ)": 1.61, "rev-vdW-DF2": 1.55, "RPBE": 0.99, "ωB97M-V on a cluster": 1.62}, "agreement": "The slab's 3 methods with dispersion span 0.13 eV, or 8% of r²SCAN+rVV10's value.", "zero_point_term_to_add_eV": {"r²SCAN+rVV10": -0.19}}, {"quantity": "reaction energy", "definition": "The energy of the products apart less that of the reactants apart. It's negative where the step releases energy. The surface after was relaxed from this path's end, and may not be in its lowest form.", "eV": {"r²SCAN+rVV10": -0.49, "HSE06-D3(BJ)": -0.7, "rev-vdW-DF2": -0.35, "RPBE": 0.31, "ωB97M-V on a cluster": -0.71}, "agreement": "The slab's 3 methods with dispersion agree on the sign, and span 0.35 eV, or 71% of r²SCAN+rVV10's value. RPBE, without dispersion, has the opposite sign to r²SCAN+rVV10.", "zero_point_term_to_add_eV": {"r²SCAN+rVV10": -0.09}}, {"quantity": "reaction energy before anything leaves", "definition": "The energy of the path's end less that of the reactants apart.", "eV": {"r²SCAN+rVV10": -0.89, "HSE06-D3(BJ)": -1.07, "rev-vdW-DF2": -0.72, "RPBE": 0.34, "ωB97M-V on a cluster": -0.99}, "agreement": "The slab's 3 methods with dispersion agree on the sign, and span 0.35 eV, or 39% of r²SCAN+rVV10's value. RPBE, without dispersion, has the opposite sign to r²SCAN+rVV10.", "zero_point_term_to_add_eV": {"r²SCAN+rVV10": -0.05}}, {"quantity": "desorption energy of what leaves", "definition": "The energy of the products apart less that of the path's end. It includes the surface's relaxation afterwards, and no barrier to it was searched for.", "eV": {"r²SCAN+rVV10": 0.41, "HSE06-D3(BJ)": 0.38, "rev-vdW-DF2": 0.38, "RPBE": -0.03, "ωB97M-V on a cluster": 0.28}, "agreement": "The slab's 3 methods with dispersion agree on the sign, and span 0.03 eV, or 7% of r²SCAN+rVV10's value.", "zero_point_term_to_add_eV": {"r²SCAN+rVV10": -0.05}}], "rate_constants": {"about": "log₁₀ of rates in s⁻¹ over one saddle at one site, by harmonic transition-state theory. Each takes its method's energies, and r²SCAN+rVV10's quantum vibrations of the atoms that the zero-point terms cover, with those under 50 cm⁻¹ raised to that. The spread is that of the methods with dispersion. It isn't the whole error, since tunnelling, other paths, anharmonic motion and the other atoms' entropy are left out. None is given where a barrier is too low for the theory, or from a molecule that the method binds by under 3kT. They haven't been checked against measurements, and aren't rates of growth or etching.", "tables": [{"of": "From the path's start over the saddle. The molecule can desorb instead, so this doesn't rank gases by how readily they react. That saddle is only a later part's, and an earlier one may lie higher. The products lie above this saddle, so the whole step can be far slower.", "rates": [{"celsius": 100, "log10_per_second": {"r²SCAN+rVV10": -1.4, "HSE06-D3(BJ)": -1.3, "rev-vdW-DF2": -0.1, "RPBE": 2.8, "ωB97M-V on a cluster": -4.0}, "spread_in_decades": 3.9}, {"celsius": 200, "log10_per_second": {"r²SCAN+rVV10": 1.8, "HSE06-D3(BJ)": 1.9, "rev-vdW-DF2": 2.8, "RPBE": 5.2, "ωB97M-V on a cluster": -0.2}, "spread_in_decades": 3.0}, {"celsius": 300, "log10_per_second": {"r²SCAN+rVV10": 3.9, "HSE06-D3(BJ)": 4.0, "rev-vdW-DF2": 4.8, "RPBE": 6.7, "ωB97M-V on a cluster": 2.3}, "spread_in_decades": 2.5}, {"celsius": 400, "log10_per_second": {"r²SCAN+rVV10": 5.4, "HSE06-D3(BJ)": 5.5, "rev-vdW-DF2": 6.2, "RPBE": 7.8, "ωB97M-V on a cluster": 4.0}, "spread_in_decades": 2.2}]}, {"of": "Backwards from the path's end over the saddle. The molecule can desorb instead, so this doesn't rank gases by how readily they react. That saddle is only a later part's, and an earlier one may lie higher.", "rates": [{"celsius": 100, "log10_per_second": {"r²SCAN+rVV10": null, "HSE06-D3(BJ)": null, "rev-vdW-DF2": null, "RPBE": null, "ωB97M-V on a cluster": 11.3}}, {"celsius": 200, "log10_per_second": {"r²SCAN+rVV10": null, "HSE06-D3(BJ)": null, "rev-vdW-DF2": null, "RPBE": null, "ωB97M-V on a cluster": 11.6}}, {"celsius": 300, "log10_per_second": {"r²SCAN+rVV10": null, "HSE06-D3(BJ)": null, "rev-vdW-DF2": null, "RPBE": null, "ωB97M-V on a cluster": 11.7}}, {"celsius": 400, "log10_per_second": {"r²SCAN+rVV10": null, "HSE06-D3(BJ)": null, "rev-vdW-DF2": null, "RPBE": null, "ωB97M-V on a cluster": 11.9}}]}]}, "notes": ["A separate search over sites and conformers found no product of this equation alone that lies more than 0.05 eV below this path's.", "HSE06-D3(BJ)'s exact exchange is on VASP's coarser grid (PRECFOCK = Fast). "], "states": {"about": "All of these are r²SCAN+rVV10's, unless a key names another method. An atom's number is its place in the cell, and a bonded neighbour is any atom within about 1.3 times the sum of the covalent radii, which at a saddle can be a mere contact. Energies count from the surface before the step, with any arriving gas far away. An imaginary wavenumber is from DFT's curvature along a direction that the optimiser's model gave, so its size is roughly a lower limit. Stiff vibrations are the harmonic ones above 1300 cm⁻¹, of the atoms around the reacting bonds alone. A slab's gap and edges are those of the whole thin slab at its k-points, surface states and underside included, so they aren't the material's own. Where a molecule has no bound empty level, its LUMO is a state of its box. The dipole is the whole cell's, and is positive where its positive end is on top. Bader's charges are from VASP's smooth valence density, in basins that critic2 found, and in tests lay up to 0.23 e from those of our DFT code (about 6% of Si's, and 10% of H's). ", "in_order": [{"state": "the surface before the step", "is": "a minimum", "lengths_Å": {"N163–H165": 1.01, "H165–N160": 3.03}, "stiff_vibrations_per_cm": [1519, 1543, 3456, 3524, 3557, 3633], "bonded_neighbours_Å": {"N160": "H161 1.01, H162 1.01, Ta159 2.00", "N163": "H165 1.01, H164 1.02, Ta159 2.03", "H165": "N163 1.01"}, "bader_charges_e": {"N160": -1.4, "N163": -1.38, "H165": 0.4}, "gap_eV": {"r²SCAN+rVV10": 3.38, "HSE06-D3(BJ)": 4.1}, "band_edges_from_the_vacuum_eV": {"r²SCAN+rVV10": {"highest_filled": -4.36, "lowest_empty": -0.98}, "HSE06-D3(BJ)": {"highest_filled": -4.96, "lowest_empty": -0.86}}, "dipole_e_Å": 0.65}, {"state": "the arriving gas", "is": "a molecule of TiCl₄", "lengths_Å": {"Ti172–Cl174": 2.17}, "bonded_neighbours_Å": {"Ti172": "Cl176 2.17, Cl175 2.17, Cl173 2.17, Cl174 2.17", "Cl174": "Ti172 2.17"}, "bader_charges_e": {"Ti172": 2.01, "Cl174": -0.5}, "homo_lumo_gap_eV": {"r²SCAN+rVV10": 4.08, "HSE06-D3(BJ)": 5.12}}, {"state": "the path's start", "is": "a minimum", "energy_eV": -2.17, "lengths_Å": {"Ti172–N163": 2.09, "N163–H165": 1.02, "Ti172–Cl174": 2.62, "H165–Cl174": 2.69, "H165–N160": 3.54}, "stiff_vibrations_per_cm": [1531, 1549, 3305, 3385, 3470, 3558], "bonded_neighbours_Å": {"N160": "H162 1.01, H161 1.02, Ti172 2.14, Ta159 2.19", "N163": "H165 1.02, H164 1.03, Ti172 2.09, Ta159 2.18", "H165": "N163 1.02", "Ti172": "N163 2.09, N160 2.14, Cl173 2.25, Cl176 2.25, Cl175 2.29, Cl174 2.62", "Cl174": "Ta159 2.62, Ti172 2.62"}, "bader_charges_e": {"N160": -1.41, "N163": -1.42, "H165": 0.45, "Ti172": 2.12, "Cl174": -0.66, "sum over the atoms from the gas": -0.31}, "gap_eV": {"r²SCAN+rVV10": 1.22, "HSE06-D3(BJ)": 2.31}, "dipole_e_Å": -0.22, "other_bonds_since_the_reactants": "Ta159–Cl174 and N160–Ti172 formed"}, {"state": "the saddle", "is": "a saddle", "energy_eV": -0.87, "lengths_Å": {"Ti172–N163": 1.96, "N163–H165": 1.43, "Ti172–Cl174": 4.01, "H165–Cl174": 1.47, "H165–N160": 3.01}, "angles_deg": {"H165–N163–Ti172": 108, "Cl174–Ti172–N163": 43}, "imaginary_wavenumber_per_cm": 363, "stiff_vibrations_per_cm": [1536, 3330, 3446, 3545], "bonded_neighbours_Å": {"N160": "H162 1.01, H161 1.02, Ti172 2.13, Ta159 2.21", "N163": "H164 1.03, Ti172 1.96, Ta159 2.07", "H165": "Cl174 1.47", "Ti172": "N163 1.96, N160 2.13, Cl176 2.22, Cl173 2.25, Cl175 2.28", "Cl174": "H165 1.47"}, "bader_charges_e": {"N160": -1.4, "N163": -1.44, "H165": 0.42, "Ti172": 2.08, "Cl174": -0.58}, "gap_eV": {"r²SCAN+rVV10": 1.1, "HSE06-D3(BJ)": 2.17}, "dipole_e_Å": 0.03, "other_bonds_since_the_reactants": "N160–Ti172 formed"}, {"state": "the path's end", "is": "a minimum", "energy_eV": -0.89, "lengths_Å": {"Ti172–N163": 1.92, "N163–H165": 1.77, "Ti172–Cl174": 4.11, "H165–Cl174": 1.34, "H165–N160": 3.28}, "stiff_vibrations_per_cm": [1535, 2087, 3337, 3460, 3556], "bonded_neighbours_Å": {"N160": "H162 1.01, H161 1.02, Ti172 2.14, Ta159 2.21", "N163": "H164 1.03, Ti172 1.92, Ta159 2.04", "H165": "Cl174 1.34", "Ti172": "N163 1.92, N160 2.14, Cl176 2.23, Cl173 2.27, Cl175 2.29", "Cl174": "H165 1.34"}, "bader_charges_e": {"N160": -1.43, "N163": -1.45, "H165": 0.38, "Ti172": 2.08, "Cl174": -0.46}, "gap_eV": {"r²SCAN+rVV10": 1.24, "HSE06-D3(BJ)": 2.33}, "dipole_e_Å": 0.03, "other_bonds_since_the_reactants": "N160–Ti172 formed"}, {"state": "the surface after the step", "is": "a minimum", "lengths_Å": {"Ti172–N163": 1.88}, "stiff_vibrations_per_cm": [1527, 3331, 3473, 3565], "bonded_neighbours_Å": {"N160": "H162 1.01, H161 1.02, Ti172 2.13, Ta159 2.22", "N163": "H164 1.03, Ti172 1.88, Ta159 2.00", "Ti172": "N163 1.88, N160 2.13, Cl176 2.25, Cl173 2.28, Cl175 2.30"}, "bader_charges_e": {"N160": -1.42, "N163": -1.43, "Ti172": 2.08}, "gap_eV": {"r²SCAN+rVV10": 1.48, "HSE06-D3(BJ)": 2.57}, "band_edges_from_the_vacuum_eV": {"r²SCAN+rVV10": {"highest_filled": -5.1, "lowest_empty": -3.62}, "HSE06-D3(BJ)": {"highest_filled": -5.68, "lowest_empty": -3.11}}, "dipole_e_Å": 0.04, "other_bonds_since_the_reactants": "N160–Ti172 formed"}, {"state": "the leaving gas", "is": "a molecule of HCl", "lengths_Å": {"H165–Cl174": 1.28}, "stiff_vibrations_per_cm": [2973], "bonded_neighbours_Å": {"H165": "Cl174 1.28", "Cl174": "H165 1.28"}, "bader_charges_e": {"H165": 0.3, "Cl174": -0.3}, "homo_lumo_gap_eV": {"r²SCAN+rVV10": 7.79, "HSE06-D3(BJ)": 8.31}}]}, "structures": {"about": "Positions in Å of the reacting groups and the atoms that hold them, with the vacuum along +z. The slab is periodic in its plane, so two bonded atoms may be printed a cell apart. The minima and saddles are r²SCAN+rVV10's.", "the path's start": "Ta159 2.31 8.88 16.33; N160 2.67 7.90 18.25; H161 2.62 8.52 19.05; H162 2.16 7.05 18.49; N163 3.98 7.51 15.95; H164 3.78 6.59 15.55; H165 4.70 7.91 15.36; Ti172 4.72 7.38 17.91; Cl173 4.16 5.21 18.10; Cl174 4.57 9.89 17.18; Cl175 6.87 7.08 17.17; Cl176 5.24 8.08 19.98", "the saddle": "Ta159 2.17 8.97 16.33; N160 2.58 8.10 18.33; H161 2.85 8.84 18.97; H162 1.92 7.51 18.82; N163 4.16 8.41 16.40; H164 4.76 8.28 15.58; H165 4.76 9.61 16.90; Ti172 4.35 7.05 17.79; Cl173 3.07 5.20 17.63; Cl174 5.35 10.90 17.30; Cl175 6.27 6.25 16.84; Cl176 5.24 7.59 19.75", "the path's end": "Ta159 2.16 8.91 16.33; N160 2.49 7.96 18.30; H161 2.68 8.66 19.01; H162 1.82 7.31 18.69; N163 4.11 8.31 16.39; H164 4.75 8.24 15.59; H165 4.92 9.76 17.02; Ti172 4.32 7.00 17.77; Cl173 3.10 5.10 17.61; Cl174 5.49 10.92 17.37; Cl175 6.27 6.19 16.89; Cl176 5.20 7.71 19.69"}, "notes_on_the_results": {"doubts": ["At the path's start Ti172–Cl174 parted already. No saddle was located for that, and one may lie higher."]}, "run_times": ["search for the lowest product with the learned potential PET-MAD and D3(BJ), 6 runs (165 to 176 atoms): 620 to 1,334 s each on 16 vCPUs (AMD EPYC, Intel Xeon).", "first guesses at the step's saddles with the learned potential PET-MAD and D3(BJ), 6 runs (165 to 176 atoms): 619 to 1,138 s each on 16 vCPUs (AMD EPYC, Intel Xeon).", "relaxations with a learned potential, and not DFT, 7 runs (163 to 176 atoms): 26 to 66 s each on one shared H100.", "checks of the proposed structures with the learned potential PET-MAD and D3(BJ), 7 runs (165 to 176 atoms): 49 to 601 s each on 8 vCPUs (AMD EPYC, Intel Xeon).", "search for the step's paths with the learned potential PET-MAD and D3(BJ) (176 atoms): 10,211 s on 16 vCPUs (Intel Xeon).", "searches for saddles and their ends with a learned potential, and not DFT, 3 runs (176 atoms): 41 to 317 s each on one shared H100.", "single points of a molecule or a capped cluster in HSE06-D3(BJ), ωB97M-V, r²SCAN+rVV10, in a triple-zeta basis, in PySCF, 3 runs (2 to 16 atoms): 9 to 116 s each on 8 vCPUs (AMD EPYC, Intel Xeon).", "single points of a molecule or a capped cluster in HSE06-D3(BJ), ωB97M-V, r²SCAN+rVV10, in a triple-zeta basis, in PySCF, 4 runs (19 to 21 atoms): 227 to 372 s each on 16 vCPUs (AMD EPYC, Intel Xeon)."]}